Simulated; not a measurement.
{"formula": "C5H4NO3PSn", "space_group": "P2_1/c", "property": "band gap", "method": {"name": "HSE06, without phonons or spin–orbit coupling, but for the values that name the coupling", "program": "dft", "known_error": "In our tests on 150 semiconductors to which it gave 1 to 4 eV, HSE06 missed the measured gap by 0.3 eV on average, and was up to about 1 eV too narrow in ionic ones."}, "notes": ["HSE06's band edges were sought on its k-mesh, at points where the ground state's bands lie at or near their edges, and where its own levels pointed to a narrower gap. So a place that symmetry doesn't fix is usually taken from those bands, and is only rough.", "The change that spin–orbit coupling makes to the gap is from HSE06 made self-consistent with it.", "Coordinates of k are in the reciprocal axes of the conventional cell."], "structure": {"cell": {"a": 4.932, "b": 10.772, "c": 13.93, "beta": 93.43}, "sites": [["N", "4e", 0.0938, 0.1105, 0.2534], ["H", "4e", 0.0234, 0.7155, 0.7936], ["H", "4e", 0.2453, 0.5593, 0.7961], ["H", "4e", 0.3797, 0.6149, 0.4405], ["H", "4e", 0.4194, 0.069, 0.8319], ["Sn", "4e", 0.2261, 0.6524, 0.1129], ["C", "4e", 0.1144, 0.208, 0.1954], ["C", "4e", 0.2608, 0.0144, 0.2437], ["C", "4e", 0.3014, 0.2154, 0.1248], ["C", "4e", 0.4491, 0.011, 0.1733], ["C", "4e", 0.4699, 0.113, 0.1133], ["P", "4e", 0.3257, 0.1462, 0.5525], ["O", "4e", 0.1621, 0.1695, 0.4573], ["O", "4e", 0.2096, 0.0432, 0.6133], ["O", "4e", 0.3741, 0.6309, 0.9649]], "relaxed_in": "r²SCAN+rVV10", "starting_structure": "a measured one from the Crystallography Open Database"}, "values": {"band_gap_eV": 3.89, "gap_type": "indirect, but nearly direct", "valence_top_at": "near k = (0.14, 0, 0.33)", "conduction_bottom_at": "near k = (0.05, 0, −0.5)", "least_direct_gap_eV": 3.91, "least_direct_gap_at": "near k = (0.1, 0, 0.46)", "band_gap_with_spin_orbit_eV": 3.89, "least_direct_gap_with_spin_orbit_eV": 3.91}, "ground_state": {"method": "r²SCAN+rVV10", "program": "dft", "energy_above_hull_meV_per_atom": 174, "band_gap_eV": 3.07, "band_gap_with_spin_orbit_eV": 3.07, "magnetic_order": "none"}, "notes_on_the_results": {"notes": ["At their nearest, the two edges' k-points lie 0.14 Å⁻¹ apart."]}, "run_times": {"this_property": ["HSE06 single point with band energies (60 atoms, 8 k-points, bands at 7 k-points): 37 s on 32 vCPUs (AMD EPYC).", "HSE06 single point with band energies (60 atoms, 6 k-points, bands at 3 k-points): 26 s on 16 vCPUs (AMD EPYC).", "HSE06+SOC single point with band energies (60 atoms, 6 k-points, bands at 3 k-points): 2.6 min on 32 vCPUs (AMD EPYC).", "Together these used 1.8 vCPU-hours."]}}